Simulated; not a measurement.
{"formula": "Mg4CuAg2", "space_group": "R-3m", "property": "electric field gradients and quadrupole couplings", "method": {"name": "r²SCAN", "program": "dft", "known_error": "In our tests on 74 crystals, 83 quadrupole couplings of various elements lay typically 10% from the measured ones, and within 25% four times in five, though small ones can be far off."}, "notes": ["The gradients are for atoms at rest. Vzz is the tensor's principal value of largest size. A coupling is the size of eQVzz/h, for the isotope's tabulated quadrupole moment Q (Stone, IAEA, INDC(NDS)-0833, 2021). A site's number counts its element's sites in the structure's order."], "caution": "Some of these results are doubtful; see the notes after them.", "structure": {"cell": {"a": 4.58, "c": 21.948}, "sites": [["Mg", "6c", 0, 0, 0.1266], ["Mg", "6c", 0, 0, 0.3784], ["Cu", "3a", 0, 0, 0], ["Ag", "6c", 0, 0, 0.2544]], "relaxed_in": "r²SCAN", "starting_structure": "a calculated one from the Alexandria database"}, "values": {"sites": {"Mg1": {"Vzz_1e21_V_per_m2": -1.16, "asymmetry": 0.0, "isotope": "25Mg", "quadrupole_coupling_size_MHz": 5.58, "highest_NQR_line_MHz": 1.67}, "Mg2": {"Vzz_1e21_V_per_m2": 1.26, "asymmetry": 0.0, "isotope": "25Mg", "quadrupole_coupling_size_MHz": 6.06, "highest_NQR_line_MHz": 1.82}, "Cu": {"Vzz_1e21_V_per_m2": 0.29, "asymmetry": 0.0, "Vzz_axis": "along c (towards a neighbouring Mg)", "isotope": "63Cu", "quadrupole_coupling_size_MHz": 1.55, "highest_NQR_line_MHz": 0.773}, "Ag": {"Vzz_1e21_V_per_m2": null}}}, "ground_state": {"method": "r²SCAN", "program": "dft", "energy_above_hull_meV_per_atom": 73, "magnetic_order": "none"}, "notes_on_the_results": {"notes": ["In 10²¹ V/m², Vzz comes out as +0.1 (asymmetry 0.00) at Ag. That isn't given as a value, since it changes much with the k-points.", "At Cu, a coarser mesh of k-points changes the gradient by 18%.", "By Löwdin's projections, Cu's d orbitals hold 9.86 electrons, and dxy + dx²−y² − (dxz + dyz)/2 − dz² is +0.01, with z along the axis of Vzz. These counts move charge from anions to cations, so they compare only between sites with like neighbours, and to about 0.03 electron. A positive imbalance makes Vzz more positive, but uneven p orbitals, which aren't counted, often outweigh it.", "At Mg1 and Mg2, a coarser mesh of k-points may change the gradient by up to a quarter, or by 0.04 × 10²¹ V/m² where it is small."]}, "run_times": {"this_property": ["r²SCAN single point with electric field gradients (7 atoms, 2,916 k-points): 11 s on 16 vCPUs (AMD EPYC).", "r²SCAN single point with electric field gradients (7 atoms, 1,372 k-points): 18 s on 4 vCPUs (AMD EPYC).", "r²SCAN single point (7 atoms, 864 k-points): 19 s on 4 vCPUs (AMD EPYC).", "Together these used 5.4 vCPU-minutes."]}}